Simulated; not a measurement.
{"formula": "InAlCr2O6", "space_group": "R3", "property": "relaxed structure and formation energy", "method": {"name": "r²SCAN+U (U = 1 eV on Cr)", "program": "dft", "known_error": "On oxides and halides with a U in our tests, it missed measured formation enthalpies by 0.03 eV per atom and volumes by 1% on average. Its competing phases and elements may have used any of our builds. Put on one zero, their energies agreed within 0.13 meV per atom in nine of ten, but about one magnetic run in fifty ended in another state."}, "notes": ["A learned potential took the relaxation's first steps, and DFT finished it. No distortion of lower symmetry was looked for, except any that an order of spins or orbitals brings, so the crystal may be unstable against one.", "The hull is built from a list of measured and predicted phases of these elements, in the same method. Most of those were relaxed by a learned potential and then loosely by DFT, which in a few left the potential's cell as it was.", "The energies of the metals with a U, and of O₂, F₂ and Cl₂, each have a shift that is fitted to measured formation enthalpies.", "A label such as Cr1 counts that element's sites, in the structure's order.", "Our list of phases has no other structure of this formula, so none was compared.", "In our tests on oxides, the gap in r²SCAN with a U missed measured ones by 0.5 eV on average, and was about as often too wide as too narrow.", "r²SCAN+U can choose the wrong magnetic order, or give one to a crystal that really has none."], "values": {"formation_energy_eV_per_atom": -2.467, "energy_above_hull_meV_per_atom": 54, "band_gap_eV": 2.87, "gap_is_direct": false, "least_direct_gap_eV": 2.88, "density_g_per_cm3": 5.6, "volume_Å3_per_atom": 10.13, "magnetic_order": "ferromagnetic", "kind_of_order_is_decided_in_this_method": true, "net_moment_μB_per_formula_unit": 6.0, "dimensions_of_bonding": 3, "is_polar": true, "nearest_neighbours_Å": {"Al–O": 1.9, "Cr–O": 1.97, "In–O": 2.07}, "neighbours": {"In": "6 O (3 at 2.07 and 3 at 2.28 Å) [InO₆ octahedron, angles 76 to 107°]", "Al": "6 O (3 at 1.90 and 3 at 1.97 Å) [AlO₆ octahedron, angles 79 to 102°]", "Cr1": "6 O (3 at 2.00 and 3 at 2.03 Å) [CrO₆ octahedron, angles 76 to 99°]", "Cr2": "6 O (3 at 1.97 and 3 at 2.03 Å) [CrO₆ octahedron, angles 81 to 99°]", "O1": "1 Al at 1.90 Å, 2 Cr at 2.00 and 2.03 Å and 1 In at 2.28 Å", "O2": "2 Cr at 1.97 and 2.03 Å, 1 Al at 1.97 Å and 1 In at 2.07 Å"}, "shortest_distances_of_other_pairs_Å": {"Al–Cr": 2.75, "In–Cr": 2.84, "In–Al": 3.61, "Cr–Cr": 3.66}, "lowest_mixture_of_other_formulas": [{"formula": "Cr2O3", "space_group": "R-3c", "share_of_atoms": 0.5, "formation_energy_eV_per_atom": -2.375, "structure_is_from": "the Materials Project"}, {"formula": "Al2O3", "space_group": "R-3c", "share_of_atoms": 0.25, "formation_energy_eV_per_atom": -3.397, "structure_is_from": "the Materials Project"}, {"formula": "In2O3", "space_group": "Ia-3", "share_of_atoms": 0.25, "formation_energy_eV_per_atom": -1.94, "structure_is_from": "the Materials Project"}], "energy_above_that_mixture_meV_per_atom": 54}, "structure": {"cell": {"a": 5.071, "c": 13.647}, "sites": [["In", "3a", 0, 0, 0], ["Al", "3a", 0, 0, 0.4881], ["Cr", "3a", 0, 0, 0.2864], ["Cr", "3a", 0, 0, 0.7921], ["O", "9b", 0.0179, 0.3449, 0.5491], ["O", "9b", 0.0269, 0.7285, 0.3906]], "relaxed_in": "r²SCAN+U (U = 1 eV on Cr)", "before_relaxation": {"source": "a calculated one from the Alexandria database", "space_group": "R3", "cell": {"a": 5.145, "c": 13.855}, "sites": [["In", "3a", 0, 0, 0], ["Al", "3a", 0, 0, 0.4883], ["Cr", "3a", 0, 0, 0.2863], ["Cr", "3a", 0, 0, 0.7922], ["O", "9b", 0.0189, 0.3436, 0.5492], ["O", "9b", 0.0244, 0.7279, 0.3911]]}}, "notes_on_the_results": {"notes": ["Through its 6 O, In shares a face with 1 Cr, edges with 3 Cr, and corners with 6 Al and 3 Cr. Through its 6 O, Al shares a face with 1 Cr, edges with 3 Cr, and corners with 6 In and 3 Cr. Through its 6 O, Cr1 shares a face with 1 Al, edges with 3 In, and corners with 3 Al and 6 Cr (Cr–O–Cr 130 to 140°). Through its 6 O, Cr2 shares a face with 1 In, edges with 3 Al, and corners with 3 In and 6 Cr (Cr–O–Cr 130 to 140°).", "The formation energy is relative to tetragonal In, fcc Al, Cr's fitted energy and O₂'s fitted energy.", "Occupations of the d shells' natural orbitals, out of 1 for each spin, with U = 1 eV on Cr: Cr1, majority 0.99 × 3, 0.31 × 2 and minority 0.23 × 2, 0.09, 0.08 × 2; Cr2, majority 0.99, 0.98 × 2, 0.31 × 2 and minority 0.23 × 2, 0.08 × 3.", "The band gap is indirect, from a point near k = (0.6, −0.4, 0.92) to the zone-boundary point k = (0, 0.5, 1). At their nearest, the two edges' k-points lie 0.25 Å⁻¹ apart. Both edges of the gap belong to the majority spin. The least direct gap within one spin lies at the zone-boundary point k = (0, 0.5, 1). Here k is in the reciprocal axes of the conventional cell."]}, "run_times": {"relaxation_and_ground_state": ["The learned potential PET-OMat, first guess at the structure, which DFT may not use (10 atoms): 7 s on 4 vCPUs (Intel Xeon).", "r²SCAN+U single point, 8 runs: from 8 s (10 atoms, 98 k-points, light settings) to 13 s (10 atoms, 98 k-points, spin-polarised) on 4 vCPUs (AMD EPYC), summing to 78 s.", "r²SCAN+U single point, 9 runs (spin-polarised): from 12 s (20 atoms, 64 k-points, light settings) to 2.9 min (40 atoms, 128 k-points) on 16 vCPUs (AMD EPYC), summing to 5.9 min.", "r²SCAN+U relaxation (10 atoms, 98 k-points, spin-polarised, 5 steps): 9 s on 16 vCPUs (AMD EPYC).", "r²SCAN+U single point with band energies, 3 runs (10 atoms, 8×8×8 k-mesh, spin-polarised): from 11 s (bands at 15 k-points) to 18 s (bands at 22 k-points) on 16 vCPUs (AMD EPYC), summing to 45 s.", "Together these used 1.9 vCPU-hours."]}}